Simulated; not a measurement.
{"formula": "BaCaTe2", "space_group": "P6_3/mmc", "property": "band gap", "method": {"name": "HSE06, without phonons or spin–orbit coupling, but for the values that name the coupling", "program": "dft", "known_error": "In our tests on 150 semiconductors to which it gave 1 to 4 eV, HSE06 missed the measured gap by 0.3 eV on average, and was up to about 1 eV too narrow in ionic ones."}, "notes": ["HSE06's band edges were sought on its k-mesh, at points where the ground state's bands lie at or near their edges, and where its own levels pointed to a narrower gap. So a place that symmetry doesn't fix is usually taken from those bands, and is only rough.", "The change that spin–orbit coupling makes to the gap is from HSE06 made self-consistent with it.", "In our tests on 16 gaps under 4 eV, HSE06 with the coupling was 0.2 eV narrower than measured on average, and it can be 1 eV narrower in an ionic crystal.", "Coordinates of k are in the reciprocal axes of the conventional cell."], "caution": "The crystal's structure or ground state is in some doubt; see the notes after the results.", "structure": {"cell": {"a": 4.653, "c": 15.819}, "sites": [["Ba", "2c", "1/3", "2/3", 0.25], ["Ca", "2a", 0, 0, 0], ["Te", "4f", "1/3", "2/3", 0.6113]], "relaxed_in": "r²SCAN+rVV10", "starting_structure": "a calculated one from the Alexandria database"}, "values": {"band_gap_eV": 2.03, "gap_type": "indirect", "valence_top_at": "Γ", "conduction_bottom_at": "M", "least_direct_gap_eV": 2.86, "least_direct_gap_at": "near k = (0.33, 0, 0)", "band_gap_with_spin_orbit_eV": 1.88, "least_direct_gap_with_spin_orbit_eV": 2.7}, "ground_state": {"method": "r²SCAN+rVV10", "program": "dft", "energy_above_hull_meV_per_atom": 52, "band_gap_eV": 1.62, "band_gap_with_spin_orbit_eV": 1.49, "magnetic_order": "none"}, "notes_on_the_results": {"notes": ["The remaining notes are on the crystal's structure and ground state.", "Another structure of this formula, one from Alexandria in space group R-3m, lies 27 meV per atom below the crystal."]}, "run_times": {"this_property": ["HSE06 single point with band energies, 2 runs (8 atoms): 9 s (32 k-points, bands at 1 k-point) and 19 s (50 k-points, bands at 3 k-points) on 16 vCPUs (AMD EPYC).", "HSE06+SOC single point with band energies (8 atoms, 32 k-points, bands at 1 k-point): 51 s on 16 vCPUs (AMD EPYC).", "Together these used 21 vCPU-minutes."]}}